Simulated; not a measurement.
{"formula": "SrVHO2", "space_group": "P4/mmm", "property": "band gap and magnetic moments under pressure", "method": {"name": "r²SCAN, from cells of slightly less and more volume with the shape and atoms relaxed, at 0 K", "program": "dft", "known_error": "In our tests of r²SCAN on nine mostly stiff crystals without moments, the gap's dE/d ln V was on average 1.0 eV from the measured one and its dE/dP 7 meV per GPa, though a soft crystal's error per GPa can be many times that, and those tests say nothing of a magnet's slopes."}, "notes": ["The remaining notes are on the crystal's structure and ground state.", "r²SCAN can choose the wrong magnetic order, or give one to a crystal that really has none."], "caution": "The crystal's structure or ground state is in some doubt; see the notes after the results.", "values": {"gap_slope_with_pressure_meV_per_GPa": -16.8, "gap_slope_with_log_volume_eV": 2.26, "least_direct_gap_slope_with_log_volume_eV": 2.09, "log_moment_slope_with_log_volume": 0.39, "hydrostatic_bulk_modulus_GPa": 135}, "structure": {"cell": {"a": 3.929, "c": 3.661}, "sites": [["Sr", "1a", 0, 0, 0], ["V", "1d", 0.5, 0.5, 0.5], ["O", "2e", 0, 0.5, 0.5], ["H", "1c", 0.5, 0.5, 0]], "relaxed_in": "r²SCAN", "starting_structure": "a calculated one from the Open Quantum Materials Database"}, "ground_state": {"method": "r²SCAN", "program": "dft", "energy_above_hull_meV_per_atom": 0, "band_gap_eV": 0.31, "magnetic_order": "antiferromagnetic"}, "notes_on_the_results": {"notes": ["With 1% less and more volume (steps of 0.01 in ln V), and the shape and atoms relaxed, in the same magnetic order, the pressure changes by +1.38 and −1.32 GPa, which is a bulk modulus of 135 GPa. Each 1% of volume changes a by 0.25% and c by 0.50%.", "The r²SCAN gap changes by −23 meV when squeezed and by +22 meV when stretched, so dE/d ln V is 2.26 eV and dE/dP is −16.8 meV per GPa.", "The least direct gap changes by −21 meV when squeezed and by +21 meV when stretched, so its dE/d ln V is 2.09 eV and its dE/dP is −15.5 meV per GPa.", "The integral of the spin density's size, which is 0.38 μB per atom, changes by −0.40% when squeezed and by +0.39% when stretched, so d ln m/d ln V is 0.39.", "The remaining notes are on the crystal's structure and ground state.", "Without a U, the gap in r²SCAN of a compound with moments on an open d shell can be several times too narrow."]}, "run_times": {"this_property": ["r²SCAN relaxation in a fixed cell, 5 runs (10 atoms, 7×7×7 k-mesh, spin-polarised, 1 step): 6 to 9 s each on 16 vCPUs (AMD EPYC), summing to 34 s.", "r²SCAN single point with band energies, 3 runs (10 atoms, 7×7×7 k-mesh, bands at 39 k-points, spin-polarised): 14 to 15 s each on 4 vCPUs (AMD EPYC), summing to 43 s.", "Together these used 12 vCPU-minutes."]}}